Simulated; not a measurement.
{"formula": "Li3NiCoMnO6", "space_group": "C2", "property": "relaxed structure and ground state", "method": {"name": "B3LYP", "program": "dft", "in_general": "The crystal is relaxed with density functional theory in a plane-wave PAW code, using B3LYP, a hybrid functional that was fitted to molecules, with a fifth of exact exchange, with spin. DFT starts from a learned potential's guess (PET-MAD or PET-OMat) where that lies near the starting structure, and from the starting structure too where the guess goes far. A few collinear magnetic orders are tried wherever a moment survives, and the relaxation keeps the starting symmetry unless such an order lowers it. All this is at 0 K, for perfectly ordered crystals, without zero-point energy, spin–orbit coupling, a Hubbard U or long-range dispersion forces. Here r²SCAN relaxes each crystal first and searches its magnetic orders. B3LYP then relaxes it again on a coarser k-mesh, and its energy is corrected to the usual mesh by the change that r²SCAN shows between the two. In HSE06, where we tested it, that leaves an error of about 2 meV per atom in an insulator, and up to 20 in a metal. Where both functionals give a crystal no moments and a gap of over 0.15 eV, and r²SCAN shows that the coarser mesh displaces its structure, that is corrected in the same way.", "caveats": ["The hcp Co that was compared keeps the crystal's symmetry. In our tests in HSE06, a state of its d orbitals with lower symmetry lay up to 0.11 eV per atom below that, though still above fcc Co.", "Elemental Ni's magnetic order and energy are in doubt, since its d orbitals have several states. In our tests in HSE06, a ferromagnet of lower symmetry lay 0.05 eV per atom below the cubic one that was compared.", "If this gap lies between the filled and the empty d levels of Co, a hybrid may overstate it, since in pyrite HSE06 sets such levels over 1 eV farther apart than GW does (Zhang and Jiang, 2021, Front. Chem. 9, 747972).", "The real crystal has Ni, Co and Mn mixed on one site. This is an ordered model of it."]}, "structure": {"cell": {"a": 4.996, "b": 8.632, "c": 5.05, "beta": 109.41}, "sites": [["Li", "2a", 0, 0, 0], ["Li", "2a", 0, 0.3359, 0], ["Li", "2a", 0, 0.6724, 0], ["Ni", "2b", 0, 0.1684, 0.5], ["Co", "2b", 0, 0.8349, 0.5], ["Mn", "2b", 0, 0.5013, 0.5], ["O", "4c", 0.2202, 0.6662, 0.7238], ["O", "4c", 0.2464, 0.4921, 0.2803], ["O", "4c", 0.2493, 0.3463, 0.722]], "relaxed_in": "B3LYP", "starting_structure": "a calculated one from the Materials Project", "before_relaxation": {"space_group": "C2", "cell": {"a": 5.041, "b": 8.854, "c": 5.12, "beta": 108.85}, "sites": [["Li", "2a", 0, 0, 0], ["Li", "2a", 0, 0.3322, 0], ["Li", "2a", 0, 0.6652, 0], ["Ni", "2b", 0, 0.1656, 0.5], ["Co", "2b", 0, 0.8304, 0.5], ["Mn", "2b", 0, 0.4996, 0.5], ["O", "4c", 0.2273, 0.658, 0.7309], ["O", "4c", 0.2406, 0.496, 0.2742], ["O", "4c", 0.2451, 0.3435, 0.7255]]}}, "values": {"volume_Å3_per_atom": 8.56, "density_g_per_cm3": 4.68, "formation_energy_eV_per_atom": -1.945, "band_gap_eV": 3.63, "least_direct_gap_eV": 3.74, "magnetic_order": "antiferromagnetic", "net_spin_moment_μB_per_formula_unit": 0.0, "largest_atomic_spin_moment_μB": 2.61}, "notes_on_the_results": {"notes": ["Relaxed Li₃NiCoMnO₆: space group C2, 12 atoms in the primitive cell, 8.56 Å³ per atom, 4.68 g/cm³", "Neighbours: Li1, Li2 and Li3 have 6 O at 2.03 to 2.19 Å [LiO₆ octahedron, angles 82 to 98°]. Ni has 6 O (2 at 2.05, 2 at 2.06 and 2 at 2.07 Å) [NiO₆ octahedron, angles 83 to 96°]. Co has 6 O (2 at 1.93, 2 at 1.94 and 2 at 1.95 Å) [CoO₆ octahedron, angles 83 to 93°]. Mn has 6 O (2 at 1.91 and 4 at 1.92 Å) [MnO₆ octahedron, angles 84 to 93°]. O1, O2 and O3 have 1 Mn at 1.91 to 1.92 Å, 1 Co at 1.93 to 1.95 Å, 3 Li at 2.03 to 2.19 Å and 1 Ni at 2.05 to 2.07 Å. The shortest Li–Li distance is 2.83 Å, Ni–Mn 2.87 Å, Ni–Co 2.88 Å, Co–Mn 2.88 Å, Li–Co 2.89 Å, Li–Mn 2.90 Å and Li–Ni 2.90 Å.", "Formation energy: −1.945 eV per atom, from bcc Li (space group Im-3m), ferromagnetic fcc Ni (space group Fm-3m), ferromagnetic fcc Co (space group Fm-3m; B3LYP puts this form 191 meV per atom lower than hcp Co), antiferromagnetic δ-Mn (space group Im-3m, not its usual form) and O₂ molecules.", "Magnetism: antiferromagnetic, with no net moment. Spins are opposed in 2/3 of the Mn–Ni pairs at 2.88 Å. The spins form alternating (100) layers, 2.4 Å apart. The moments within atomic spheres, whose radii are about 0.4 of each atom's shortest bond and so grow with it, are Ni ±1.65, Mn ±2.61, O1 ±0.05, O2 ±0.05, O3 ±0.06 μB. r²SCAN searched the magnetic orders from 18 collinear starts, and its best with opposed spins was then relaxed in B3LYP, as were parallel spins. In B3LYP it lies 3.9 meV per Ni or Mn atom below them. In r²SCAN itself, the best order with opposed spins lies 6.8 meV per Ni or Mn atom below parallel spins.", "r²SCAN had relaxed the crystal to 8.32 Å³ per atom.", "The hcp Co that was compared keeps the crystal's symmetry. In our tests in HSE06, a state of its d orbitals with lower symmetry lay up to 0.11 eV per atom below that, though still above fcc Co. Elemental Ni's magnetic order and energy are in doubt, since its d orbitals have several states. In our tests in HSE06, a ferromagnet of lower symmetry lay 0.05 eV per atom below the cubic one that was compared.", "Band gap (B3LYP): 3.63 eV, indirect. The least direct gap is 3.74 eV. That is in the zone of the magnetic cell, which is twice as large as the crystal's primitive cell and folds its bands. If this gap lies between the filled and the empty d levels of Co, a hybrid may overstate it, since in pyrite HSE06 sets such levels over 1 eV farther apart than GW does (Zhang and Jiang, 2021, Front. Chem. 9, 747972). On this structure r²SCAN's gap is 1.72 eV, and its least direct gap is 1.82 eV."]}, "run_times": {"this_calculation": ["r²SCAN single point, 29 runs: from 4 s (12 atoms, 63 k-points, light settings) to 38 s (12 atoms, 100 k-points, spin-polarised) on 4 vCPUs, summing to 8.5 min.", "r²SCAN single point, 33 runs (spin-polarised): from 5 s (24 atoms, 32 k-points, light settings) to 49 s (24 atoms, 210 k-points) on 16 vCPUs, summing to 7.8 min.", "r²SCAN relaxation, 5 runs (spin-polarised): from 7 s (12 atoms, 100 k-points, 5 steps) to 43 s (12 atoms, 192 k-points, 9 steps) on 16 vCPUs, summing to 1.8 min.", "B3LYP single point, 3 runs (spin-polarised): from 20 s (12 atoms, 4×4×4 k-mesh) to 78 s (24 atoms, 32 k-points) on 16 vCPUs (AMD EPYC), summing to 2.6 min.", "PBEsol+U single point, 4 runs (spin-polarised): from 5 s (12 atoms, 3×3×3 k-mesh) to 9 s (24 atoms, 12 k-points) on 4 vCPUs (AMD EPYC), summing to 28 s.", "B3LYP single point, 3 runs (spin-polarised): from 48 s (12 atoms, 4×4×4 k-mesh) to 2.6 min (24 atoms, 32 k-points) on 16 vCPUs (AMD EPYC), summing to 4.4 min.", "PBEsol+U search for the lowest filling of the orbitals (12 atoms, 3×3×3 k-mesh, spin-polarised, light settings): 88 s on 4 vCPUs (AMD EPYC).", "B3LYP relaxation, 2 runs (spin-polarised, 6 steps): 48 s (12 atoms, 4×4×4 k-mesh) and 90 s (24 atoms, 32 k-points) on 16 vCPUs (AMD EPYC).", "r²SCAN single point with band energies, 3 runs (24 atoms, 210 k-points, spin-polarised): from 26 s (bands at 25 k-points) to 40 s (bands at 124 k-points) on 16 vCPUs (AMD EPYC), summing to 1.7 min.", "B3LYP single point with band energies (24 atoms, 40 k-points, bands at 7 k-points, spin-polarised): 65 s on 16 vCPUs (AMD EPYC).", "Together these used 6.5 vCPU-hours."]}}